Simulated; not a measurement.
{"formula": "HfO2", "space_group": "P4_2/nmc", "property": "a dopant's or impurity's charge states, levels and formation energy", "of": {"defect": "interstitial F"}, "series": ["Guests between the atoms in HfO2 (P4_2/nmc)", "F between the atoms in different crystals"], "results": {"r²SCAN": {"method": {"name": "r²SCAN supercell at one k-point, searched from several starting structures in PBEsol, corrected for its size, and set against HSE06's band edges, with the energies of the states that are stable or nearly so from a larger supercell of 144 atoms", "program": "VASP 6.6.1 for the supercells and the alignment of the band edges, and our DFT code for the host's permittivities, gap in HSE06 and competing phases, with our own scripts for the search, the relaxations and the size correction", "known_error": "As it's run here, against 10 measured levels of interstitials (all in Si or Ge), this method was 0.08 eV off on average, or 7% of the gap (18% at worst), where guessing mid-gap is 27% off. Any that it didn't find in the gap (2) count as at its edge. That passed our mark. The tests of the method as it's run here weren't blind: the calculation, and our rules for which values count, were refined after results on those cases had been seen, though nothing was fitted to them. Formation energies were checked only for 8 interstitial 3d metals in Si, and were 0.43 eV (16%) from measured ones on average, and mostly too low.", "formation_energies": "They are VASP's, all raised by 0.12 eV, which is our DFT code's difference from it on single points at a charge of −1, each with its own elements. That is because VASP's PAW files here are lighter."}, "values": {"host_band_gap_in_HSE06_eV": 6.37, "stable_charges": [3, 1, -1], "further_charges_may_be_stable": true, "transition_levels": [{"charges": "+3/+1", "above_valence_band_eV": 1.4, "below_conduction_band_eV": 4.96}, {"charges": "+1/-1", "above_valence_band_eV": 1.93, "below_conduction_band_eV": 4.43}], "formation_energy_with_fermi_level_at_valence_band_top_eV": {"+3": -2.53, "+1": 0.28, "-1": 4.14}, "formation_energy_with_fermi_level_in_mid_gap_eV": null, "growth_for_these_energies": {"favours_the_defect": "most", "chemical_potentials_from_elements_at_0_K_eV": {"F": -2.83}, "in_equilibrium_with": ["O₂ gas at 1000 K and 1 bar", "solid HfF₄ from the Materials Project"]}}, "bader_charges": {"method": "Bader's partition of r²SCAN's density in our DFT code, on VASP's structures and spins, in units of e. They are usually much smaller than formal charges.", "by_the_cell's_charge": {"+3": {"guest": -0.77, "nearest_neighbours": [{"element": "Hf", "count": 2, "mean_charge": 2.77, "in_the_perfect_crystal": 2.74}, {"element": "O", "count": 1, "mean_charge": -0.69, "in_the_perfect_crystal": -1.37}]}, "+1": {"guest": -0.78, "nearest_neighbours": [{"element": "Hf", "count": 3, "mean_charge": 2.76, "in_the_perfect_crystal": 2.74}, {"element": "O", "count": 4, "mean_charge": -1.19, "in_the_perfect_crystal": -1.37}]}, "−1": {"guest": -0.82, "nearest_neighbours": [{"element": "Hf", "count": 6, "mean_charge": 2.73, "in_the_perfect_crystal": 2.74}, {"element": "O", "count": 8, "mean_charge": -1.37, "in_the_perfect_crystal": -1.37}]}}}, "second_code": {"method": "Our DFT code repeated the stable states in r²SCAN as single points on VASP's structures and spins, with its own PAW files and its own energies of the elements. It then searched each for a lower electronic state, with the spin free and the atoms held. The structures, the band edges, any change in a larger supercell and any hydrogen-like estimate are taken from the first calculation, so those aren't checked.", "levels_above_valence_band": {"(+1/−1)": {"VASP_eV": 1.93, "dft_eV": 1.92, "difference_as_percent_of_the_gap": -0.3}}, "search_by_charge": {"+3": "It found no state more than 0.05 eV lower.", "+1": "It found no state more than 0.05 eV lower.", "−1": "It found no state more than 0.05 eV lower."}}}, "HSE06": {"method": {"name": "HSE06 supercell at one k-point, with the atoms relaxed from where r²SCAN left them after a search in PBEsol, and corrected for its size, with r²SCAN's changes of energy in a larger supercell of 144 atoms", "program": "Our DFT code, after the semilocal runs in VASP 6.6.1, with our own scripts for the search, the relaxations and the size correction", "known_error": "As it's run here, against 9 measured levels of interstitials (all in Si or Ge), this method was 0.13 eV off on average, or 12% of the gap (28% at worst), where guessing mid-gap is 26% off. Any that it didn't find in the gap (2) count as at its edge. That missed our pass mark, since it lacked over a fifth of the levels. It gave no value for 1 more. The tests of the method as it's run here weren't blind: the calculation, and our rules for which values count, were refined after results on those cases had been seen, though nothing was fitted to them."}, "values": {"host_band_gap_eV": 6.33, "stable_charges": null, "transition_levels": [{"charges": "+4/+3", "above_valence_band_eV": 0.98, "below_conduction_band_eV": 5.35}, {"charges": "+3/+1", "above_valence_band_eV": null, "below_conduction_band_eV": null}, {"charges": "+1/-1", "above_valence_band_eV": 2.07, "below_conduction_band_eV": 4.26}]}}, "DD-RSH-CAM": {"method": {"name": "DD-RSH-CAM supercell at one k-point, with the atoms relaxed from where r²SCAN left them after a search in PBEsol, and corrected for its size, with r²SCAN's changes of energy in a larger supercell of 144 atoms", "program": "Our DFT code, after the semilocal runs in VASP 6.6.1, with our own scripts for the search, the relaxations and the size correction", "known_error": "As it's run here, against 9 measured levels of interstitials (all in Si or Ge), this method was 0.23 eV off on average, or 20% of the gap (54% at worst), and mostly too high, where guessing mid-gap is 26% off. Any that it didn't find in the gap (2) count as at its edge. That missed our pass mark, since it lacked over a fifth of the levels. It gave no value for 1 more. The tests of the method as it's run here weren't blind: the calculation, and our rules for which values count, were refined after results on those cases had been seen, though nothing was fitted to them."}, "values": {"host_band_gap_eV": 7.35, "stable_charges": [4, 3, 1, -1], "further_charges_may_be_stable": true, "transition_levels": [{"charges": "+4/+3", "above_valence_band_eV": 1.62, "below_conduction_band_eV": 5.73}, {"charges": "+3/+1", "above_valence_band_eV": 2.29, "below_conduction_band_eV": 5.06}, {"charges": "+1/-1", "above_valence_band_eV": 2.8, "below_conduction_band_eV": 4.55}]}}}, "agreement": "The functionals r²SCAN and DD-RSH-CAM agree that this defect can turn positive (a donor level) or negative (an acceptor level), but not on its charges: in r²SCAN it is stable at a charge of +3, +1 and −1; in DD-RSH-CAM at +4, +3, +1 and −1. A level counts here however deep it is, and needn't dope the crystal. Further charges may be stable in each. The defect has no settled list of charges in HSE06. Of the levels that can be compared, (+3/+1) differs most: r²SCAN and DD-RSH-CAM put it 22% and 31% of the way up their gaps, and differ by 9% of the gap. Levels that aren't settled in HSE06 are left out of this comparison, and may differ more. These results aren't independent: the hybrids start from r²SCAN's structures and spins, or from each other's, and try no other charge, and r²SCAN takes HSE06's band edges.", "explaining_quantities": {"about": "These are for the first supercell, and the charges that came out stable, except those whose energy is only an estimate. Each functional relaxes from the last one's structure, and stops once it's predicted to gain under 8 meV more (16 in r²SCAN, after its first step), so distances may be a few hundredths of an Å off its own minimum, or still the last one's. One k-point can split bonds that should be equal, by as much as 6% for a soft centre in a narrow gap, and so a splitting of that size doesn't show a real distortion. A guest's move off its site may be false too. Orbitals are Kohn–Sham ones at the supercell's one k-point, which misses the band edges, and count from that functional's own valence-band top with no correction for the cell's charge, so they aren't transition levels. The nearest atoms needn't all be bonded.", "host_band_edges_on_r²SCAN's_structure_with_the_mean_potentials_aligned": {"r²SCAN": {"valence_band_top_eV": 0.0, "conduction_band_bottom_eV": 5.25}, "HSE06": {"valence_band_top_eV": -0.68, "conduction_band_bottom_eV": 5.68}}, "host_static_permittivity_in_r²SCAN_principal_values": [16.7, 175.3, 175.3], "r²SCAN": {"moments_and_shares": "within VASP's atomic spheres", "by_charge": {"+3": {"nearest_atoms_Å": {"Hf": [2.01, 2.05], "O": [2.33, 2.53]}, "largest_move_of_a_host_atom_Å": 1.69, "the_cell's_moment_μB": 0, "highest_filled_orbital": {"eV": 0.14, "percent_on_the_guest": 1}, "lowest_empty_orbital": {"eV": 4.52, "percent_on_the_guest": 0}}, "+1": {"no_atom_moved_in_this_functional": true, "nearest_atoms_Å": {"Hf": [2.12, 2.21, 2.28], "O": [2.2, 2.35, 2.41, 2.45]}, "largest_move_of_a_host_atom_Å": 1.63, "the_cell's_moment_μB": 0, "highest_filled_orbital": {"eV": 0.0, "percent_on_the_guest": 0}, "lowest_empty_orbital": {"eV": 5.09, "percent_on_the_guest": 1}}, "-1": {"no_atom_moved_in_this_functional": true, "nearest_atoms_Å": {"O": [2.37, 2.37, 2.37, 2.37, 2.38, 2.38, 2.38, 2.38], "Hf": [2.41, 2.41, 2.42, 2.42]}, "largest_move_of_a_host_atom_Å": 0.49, "the_cell's_moment_μB": 0, "highest_filled_orbital": {"eV": 0.07, "percent_on_the_guest": 0}, "lowest_empty_orbital": {"eV": 5.22, "percent_on_the_guest": 0}}}}, "HSE06": {"moments_and_shares": "Hirshfeld's and Voronoi's, in our DFT code", "by_charge": {"+4": {"is_settled": false, "nearest_atoms_Å": {"Hf": [2.03, 2.06], "O": [2.32, 2.56]}, "largest_move_of_a_host_atom_Å": 1.65, "the_cell's_moment_μB": 1, "moment_on_the_guest_μB": 0.0, "highest_filled_orbital": {"eV": 0.14, "percent_on_the_guest": 0}, "lowest_empty_orbital": {"eV": 2.47, "percent_on_the_guest": 1}}, "+3": {"is_settled": false, "nearest_atoms_Å": {"Hf": [2.02, 2.05], "O": [2.38, 2.54]}, "largest_move_of_a_host_atom_Å": 1.69, "the_cell's_moment_μB": 0, "highest_filled_orbital": {"eV": 0.15, "percent_on_the_guest": 1}, "lowest_empty_orbital": {"eV": 6.23, "percent_on_the_guest": 2}}, "+1": {"is_settled": false, "nearest_atoms_Å": {"Hf": [2.11, 2.21, 2.28], "O": [2.22, 2.34, 2.4, 2.43]}, "largest_move_of_a_host_atom_Å": 1.64, "the_cell's_moment_μB": 0, "highest_filled_orbital": {"eV": -0.04, "percent_on_the_guest": 0}, "lowest_empty_orbital": {"eV": 6.49, "percent_on_the_guest": 1}}, "-1": {"is_settled": false, "nearest_atoms_Å": {"O": [2.36, 2.37, 2.37, 2.37, 2.37, 2.37, 2.37, 2.37], "Hf": [2.42, 2.42, 2.42, 2.43]}, "largest_move_of_a_host_atom_Å": 0.49, "the_cell's_moment_μB": 0, "highest_filled_orbital": {"eV": 0.03, "percent_on_the_guest": 0}, "lowest_empty_orbital": {"eV": 6.36, "percent_on_the_guest": 1}}}}, "DD-RSH-CAM": {"moments_and_shares": "Hirshfeld's and Voronoi's, in our DFT code", "by_charge": {"+4": {"nearest_atoms_Å": {"Hf": [2.02, 2.06], "O": [2.31, 2.57]}, "largest_move_of_a_host_atom_Å": 1.66, "the_cell's_moment_μB": 1, "moment_on_the_guest_μB": 0.0, "highest_filled_orbital": {"eV": 0.07, "percent_on_the_guest": 0}, "lowest_empty_orbital": {"eV": 3.94, "percent_on_the_guest": 1}}, "+3": {"nearest_atoms_Å": {"Hf": [2.02, 2.05], "O": [2.38, 2.54]}, "largest_move_of_a_host_atom_Å": 1.69, "the_cell's_moment_μB": 0, "highest_filled_orbital": {"eV": 0.12, "percent_on_the_guest": 1}, "lowest_empty_orbital": {"eV": 7.39, "percent_on_the_guest": 1}}, "+1": {"nearest_atoms_Å": {"Hf": [2.1, 2.21, 2.28], "O": [2.21, 2.34, 2.41, 2.43]}, "largest_move_of_a_host_atom_Å": 1.65, "the_cell's_moment_μB": 0, "highest_filled_orbital": {"eV": -0.09, "percent_on_the_guest": 0}, "lowest_empty_orbital": {"eV": 7.55, "percent_on_the_guest": 1}}, "-1": {"nearest_atoms_Å": {"O": [2.36, 2.36, 2.36, 2.37, 2.37, 2.37, 2.37, 2.37], "Hf": [2.41, 2.42, 2.42, 2.42]}, "largest_move_of_a_host_atom_Å": 0.48, "the_cell's_moment_μB": 0, "highest_filled_orbital": {"eV": -0.02, "percent_on_the_guest": 0}, "lowest_empty_orbital": {"eV": 7.37, "percent_on_the_guest": 1}}}}}, "structure": {"host": {"relaxed_in": "r²SCAN", "relaxed_by": "our DFT code", "origin_choice": 2, "cell": {"a": 3.576, "c": 5.202}, "sites": [["Hf", "2a", 0.75, 0.25, 0.75], ["O", "4d", 0.25, 0.25, 0.0538]], "starting_structure": "a calculated one from the Materials Project"}, "defect_in_r²SCAN": {"supercell_vectors_Å": [[3.576, 7.153, -5.202], [3.576, 7.153, 5.202], [7.153, -3.576, -5.202]], "the_16_nearest_atoms_from_the_guest_by_charge_Å": {"+3": [["Hf", -1.98, -0.36, 0.13], ["Hf", 2.02, -0.27, 0.28], ["O", 1.27, -1.33, -1.43], ["O", -1.74, 1.29, -1.3], ["O", -1.59, 1.43, 1.4], ["O", 1.66, 1.43, 1.35], ["O", 1.79, 1.41, -1.3], ["O", -1.48, -2.07, 1.14], ["O", 1.59, -2.07, 1.15], ["O", -1.73, -1.72, -1.51], ["Hf", 0.02, 1.6, -2.46], ["O", -0.08, -0.33, 3.0], ["O", -0.08, 3.2, -0.95], ["Hf", 0.18, 1.76, 2.83], ["O", -0.14, -0.22, -3.42], ["Hf", -0.12, -2.18, -2.67]], "+1": [["Hf", -0.57, 1.93, 0.64], ["O", -1.62, -1.26, -0.78], ["Hf", -0.5, -1.97, 0.86], ["Hf", 1.3, -0.03, -1.87], ["O", 1.19, 1.82, -0.88], ["O", 1.22, -1.89, -0.87], ["O", -0.61, -0.29, 2.35], ["O", 1.18, 1.67, 1.78], ["O", -2.07, 1.65, -0.94], ["O", 1.31, -1.83, 1.76], ["O", -0.49, 0.09, -2.83], ["O", 2.93, -0.02, -0.35], ["Hf", -2.46, 0.03, -2.14], ["O", -2.31, 1.69, 1.68], ["Hf", 1.21, -0.18, 3.22], ["Hf", 2.97, 1.72, 0.73]], "-1": [["O", 0.23, 2.08, 1.11], ["O", -0.22, -2.07, 1.12], ["O", -2.07, 0.22, -1.13], ["O", 2.07, -0.23, -1.13], ["O", -1.81, 0.08, 1.54], ["O", 0.09, 1.8, -1.55], ["O", 1.81, -0.09, 1.54], ["O", -0.09, -1.81, -1.54], ["Hf", -1.57, 1.83, 0.11], ["Hf", 1.84, 1.56, -0.12], ["Hf", -1.84, -1.57, -0.12], ["Hf", 1.57, -1.84, 0.11], ["Hf", 0.0, -0.01, 2.6], ["Hf", 0.0, -0.01, -2.61], ["O", -0.1, 1.73, 3.61], ["O", -1.74, -0.1, -3.62]]}}}, "notes": {"on all the methods": ["Charges from +5 to −1 were calculated, in a supercell of 60 atoms whose images lie 9.5 Å apart. There, at one mean-value k-point, away from Γ, VASP relaxed 101 defect structures with PBEsol, and then, with r²SCAN, the best at each charge that the defect held. A relaxation stops, often at its first step in the second functional, once it is predicted to gain under 4 meV more in the first or 8 meV in the second (16 after its first step), and that gain is counted. One that runs out of steps may have up to 50 meV left. The size correction (after Kumagai and Oba) uses a static permittivity of 17 to 175 by axis. Of the structures in PBEsol, 60 began from random places, at charges of +5, +4, +3, +1 and −1, and 16 of these came to no usable end. Where PBEsol left other forms near the best there, the lowest few were relaxed in r²SCAN too. Last, eight in PBEsol began from the best structure of a nearby charge. That stage, with its finds carried to nearby charges, lowered the first supercell's own state by 0.42 eV at +3 and 0.57 eV at +2. Since the first supercell's size can decide between close structures, one more of them, at a charge of +1, was relaxed in r²SCAN in a larger one too. No clearly lower state came of that.", "Only its likeliest places and some random ones were calculated, so a lower one may have been missed.", "A guest that takes a host atom's site, and leaves that atom between the others, can count as this defect too, but the search often misses such forms. The values aren't compared with those of the two as separate defects, which may cost less.", "Only the nearest neighbours are listed, so longer bonds may be left out.", "Every value leaves out spin–orbit coupling, which in r²SCAN hardly changes the host's gap.", "The host was relaxed with its symmetry kept. On a coarser k-mesh that both codes took, VASP's gap with the supercell's PAW files differs from our DFT code's in HSE06 by −0.059 eV (−0.9%), and in DD-RSH-CAM by −0.156 eV (−2.1%). The conduction-band bottom is set by our DFT code's gap, so depths below it from VASP's cells would change by as much against VASP's own.", "DD-RSH-CAM's share of exact exchange comes from the electronic permittivity in r²SCAN, and wasn't made self-consistent. Fitted to the screening in the random-phase approximation on r²SCAN's bands, its inverse range is 1.53 Å⁻¹.", "The search can still miss a lower structure. In 91 settled defects of a random sample, twelve further random starting structures at each charge that they held lowered the least energy at some Fermi level by over 0.1 eV in 11, in r²SCAN's first supercell. The median of those falls was 0.4 eV (17% of the gap), and the largest 1.9 eV. Counting unstable charges too, 27 of 424 states fell by over 0.1 eV. This record's values include no such further random structures.", "At a charge of +3, the stage with random starts replaced the search's earlier state, for a gain of under 0.5 eV. That earlier state didn't go on to any larger supercell or hybrid, where it could be the lower. ", "To scale any error here, 0.1 eV is 1.6% of this crystal's gap in HSE06. The tests and other runs of ours that the methods' notes cite mostly used earlier builds of the programs."], "on r²SCAN": ["Aligned by the mean electrostatic potential, HSE06's valence-band top lies 0.68 eV below r²SCAN's, and its conduction-band bottom 0.43 eV above r²SCAN's, whose gap is 5.25 eV with the supercell's settings. Unless it is said below, a deep level stays put while those edges move, so its depth changes by that edge's shift.", "With r²SCAN, VASP also relaxed the states that are stable or nearly so in a larger supercell, of 144 atoms whose images lie 12.6 Å apart, and corrected them likewise. That changed their energies by +0.05 eV at +3, −0.03 eV at +1, −0.11 eV at 0 and +0.12 eV at −1. The results include those changes, while the structures are the first cell's. Any other charge takes the change of the nearest one that was repeated. Counting from the valence-band top, the first cell alone gave (+3/+1) unsettled at 1.45 eV; (+1/−1) at 1.86 eV. A still larger cell might move the formation energy by up to as much again, either way.", "The level (+3/+1) is where those two charges cross, but the charge +2 may be stable between them, since its electron might trap itself in so polar a crystal, and no distortion that would trap it was calculated. The charge of +1 may not be stable at all, since the state at a charge of +2 may lie lower. The level (+1/−1) takes more than one electron at once (negative U), and there the charge 0 lies 0.88 eV higher with its hole self-trapped (and its self-interaction taken out).", "At a charge of −1, it has 8 O at 2.37 Å and 6 Hf at 2.41 to 2.61 Å. At a charge of +1, it has 3 Hf at 2.12 to 2.28 Å and 4 O at 2.20 to 2.45 Å, and one O atom has moved 1.6 Å away from it, and two O have formed a bond of 1.45 Å. At a charge of +3, it has 2 Hf at 2.01 to 2.05 Å and 1 O at 2.33 Å, and one O atom has moved 1.7 Å away from it, and two O have formed a bond of 1.45 Å.", "From its element at 0 K, whatever else that would form, it costs 2.83 eV less.", "At a charge of +5 the search's last stage found a form 0.8 eV lower in PBEsol. It isn't counted, since it moved atoms too far out for this cell, may have distorted the crystal as a whole, or didn't settle in r²SCAN, so such a state isn't ruled out, and the energy and levels at that charge may be off by as much. The search stops at a charge of −1, though the defect may have room for more electrons. So a level may be missing, and the formation energy too high where the Fermi level is high. Runs beyond it were made, but some didn't settle or moved atoms too far out for this cell.", "These further numbers aren't settled. States at a charge of +5 and +2 aren't counted, since this method can't put a further, loosely held hole on the same footing as the trapped first one. If they are counted, then by r²SCAN's own states, at +5, +4, +3, +2, +1, 0 and −1, without the trapped one, (+5/+3) lies 1.22 eV above the valence-band top, and the metastable (+3/+2) lies 1.95 eV above the valence-band top. The distortion that traps the hole costs 1.35 eV, so that its light would peak at 3.96 eV.", "These numbers aren't settled, and are only for information. In mid-gap the formation energy came out at 0.96 eV.", "With the Fermi level at the valence-band top, the formation energy is 3.09 eV at a charge of 0. By these runs that charge is never stable.", "F₂ and O₂ are taken as no richer than at 1000 K and 1 bar, and all else is at 0 K. With the Fermi level less than 0.84 eV above the valence-band top, or less than 2.22 eV below the conduction-band bottom, its energy is below zero, so it would form until it had pushed the Fermi level back.", "HSE06 often makes so wide a gap too narrow, by a few tenths of an eV or, in the widest, by over 2 eV, so levels may lie further from one edge or both than is given, and one just inside the true gap may be missed. The edges' error also passes into the formation energies of charged states, and of those with a shallow or localised carrier.", "At a charge of +3, some of the holes are in a bond between the host's own O atoms. In r²SCAN the lowest such bond that we found in the perfect crystal, calculated likewise, has its own level (+2/0) 1.29 eV above the valence-band top. To move two of the defect's holes into one far away would cost 0.22 eV at +3. The perfect crystal wasn't tried with several such bonds, which may attract each other, so a level at which a second one forms may still be the host's.", "The chemical potentials rest on energies at 0 K in r²SCAN, by our DFT code, of the elements, the host and any competing phases, each relaxed within its symmetry and searched for lower magnetic states in small cells. Those phases were picked from lists of known and predicted crystals by earlier calculations and learned potentials' estimates, so one may have been missed. Unmeasured cells that seem to be only the host with a little of the guest weren't counted.", "Between the charges +3 and +1 this F's Bader charge changes by only 0.01 e, so the carriers that make that difference probably lie mostly on the host's atoms.", "Between the charges +1 and −1 this F's Bader charge changes by only 0.04 e, so the carriers that make that difference probably lie mostly on the host's atoms."], "on HSE06": ["Our DFT code then relaxed the perfect cell and eight of the defect's structures in HSE06, on the same lattice. The perfect cell's atoms moved by up to 0.02 Å, which gained 0.04 eV, and the defect's structures were given the same moves beforehand. The valence-band top and the gap of 6.33 eV are HSE06's by our DFT code for the crystal's own cell, whose atoms were relaxed likewise, but on a k-mesh and with its symmetry kept. That narrowed the gap by 0.03 eV.", "At each structure's end our DFT code searched for a lower electronic state, with the net spin free. The atoms were held in that search, so it can miss a state that is lower only once they have moved. For the states that count it found none more than 0.03 eV lower.", "With r²SCAN, VASP also relaxed the states that are stable or nearly so in a larger supercell, of 144 atoms whose images lie 12.6 Å apart, and corrected them likewise. That changed their energies by +0.05 eV at +3, −0.03 eV at +1, −0.11 eV at 0 and +0.12 eV at −1. HSE06 wasn't run in that cell, and its energies at those charges are given the same changes. Any other charge takes the change of the nearest one that was repeated.", "As the Fermi level rises through the gap, the defect's charge seems to go from +4 to +3, then +1, then −1. (+4/+3) lies 0.98 eV above the valence-band top and 5.35 eV below the conduction-band bottom. (+3/+1) isn't settled: at a charge of +2, its electron might trap itself in so polar a crystal, and no distortion that would trap it was calculated. Whatever that state's energy, the charges +3 and +1 cross 1.63 eV above the valence-band top and 4.70 eV below the conduction-band bottom. The charge of +1 may not be stable at all, since the state at a charge of +2 may lie lower. (+1/−1) lies 2.07 eV above the valence-band top and 4.26 eV below the conduction-band bottom. It takes more than one electron at once (negative U), and there the charge 0 lies 1.09 eV higher.", "Counting from the valence-band top, the study from r²SCAN's energies, in HSE06's gap of 6.37 eV on r²SCAN's structure, has (+3/+1) unsettled at 1.40 eV; (+1/−1) at 1.93 eV.", "At a charge of −1, it has 8 O at 2.37 Å and 6 Hf at 2.42 to 2.62 Å. At a charge of +1, it has 3 Hf at 2.11 to 2.28 Å and 4 O at 2.22 to 2.43 Å, and one O atom has moved 1.6 Å away from it, and two O have formed a bond of 1.42 Å. At a charge of +3, it has 2 Hf at 2.02 to 2.05 Å and 1 O at 2.38 Å, and 2 O atoms have moved 1.3 to 1.7 Å away from it, and two O have formed a bond of 1.42 Å. At a charge of +4, with one unpaired electron and 80% of the atoms' spin on two O, it has 2 Hf at 2.03 to 2.06 Å and 1 O at 2.32 Å, and 2 O atoms have moved 1.3 to 1.6 Å away from it, and two O have formed a bond of 1.31 Å.", "The defect's own relaxation in HSE06 gained 0.14 eV at +4, 0.07 eV at +3, 0.02 eV at +1, 0.03 eV at 0 and 0.01 eV at −1.", "At a charge of +5 the search's last stage found a form 0.8 eV lower in PBEsol. It isn't counted, since it moved atoms too far out for this cell, may have distorted the crystal as a whole, or didn't settle in r²SCAN, so such a state isn't ruled out, and the energy and levels at that charge may be off by as much. The search stops at a charge of −1, though the defect may have room for more electrons. So a level may be missing where the Fermi level is high. Runs beyond it were made, but some didn't settle or moved atoms too far out for this cell.", "These further numbers aren't settled. A state at a charge of +5 isn't counted, since in the hybrid even the atoms far from the defect moved a long way. A state at a charge of +2 isn't counted, since a carrier is held only weakly or loosely, and a distortion that wasn't calculated might trap it. If they are counted, then by HSE06's own states, at +5, +4, +3, +2, +1, 0 and −1, (+5/+1) lies 1.70 eV above the valence-band top, the metastable (+3/+2) lies 2.47 eV above the valence-band top and the uncounted state at a charge of +2 misses being stable by 0.90 eV.", "HSE06 often makes so wide a gap too narrow, by a few tenths of an eV or, in the widest, by over 2 eV, so levels may lie further from one edge or both than is given, and one just inside the true gap may be missed.", "The search can miss holes that are trapped on separate anions, and the hybrid was given a further start for them only where its notes say so, on one choice of atoms. So a state with several holes may lie lower than any here, by some tenths of an eV or more, which would move or add levels on the valence band's side.", "At a charge of +4 or +3, some of the holes are in a bond between the host's own O atoms. In HSE06 the lowest such bond that we found in the perfect crystal, calculated likewise, has its own level (+2/0) 1.45 eV above the valence-band top. The perfect crystal wasn't tried with several such bonds, which may attract each other, so a level at which a second one forms may still be the host's."], "on DD-RSH-CAM": ["Our DFT code then relaxed the perfect cell and eight of the defect's structures in DD-RSH-CAM, on the same lattice. The perfect cell's atoms moved by up to 0.02 Å, which gained 0.02 eV, and the defect's structures were given the same moves beforehand. The valence-band top and the gap of 7.35 eV are DD-RSH-CAM's by our DFT code for the crystal's own cell, whose atoms were relaxed likewise, but on a k-mesh and with its symmetry kept. That narrowed the gap by 0.01 eV. DD-RSH-CAM's share of exact exchange falls from 100% at short range to 21% at long range, which is the inverse of the crystal's electronic permittivity, and is half way between at 0.3 Å. Where a band edge is made of d levels whose shell isn't full, DD-RSH-CAM's gap can be far too wide: by 1 to 3 eV in the monoxides from MnO to NiO (Liu et al., 2020, J. Phys.: Condens. Matter 32, 015502). In our tests it is 0.7 eV too wide in TiO₂, whose shell is empty, and in LiCoO₂, whose cobalt has no moment, it is 6.5 eV where HSE06 gives 4.2.", "At each structure's end our DFT code searched for a lower electronic state, with the net spin free. The atoms were held in that search, so it can miss a state that is lower only once they have moved. For the states that count it found none more than 0.03 eV lower.", "With r²SCAN, VASP also relaxed the states that are stable or nearly so in a larger supercell, of 144 atoms whose images lie 12.6 Å apart, and corrected them likewise. That changed their energies by +0.05 eV at +3, −0.03 eV at +1, −0.11 eV at 0 and +0.12 eV at −1. DD-RSH-CAM wasn't run in that cell, and its energies at those charges are given the same changes. Any other charge takes the change of the nearest one that was repeated.", "As the Fermi level rises through the gap, the defect's charge goes from +4 to +3, then +1, then −1. (+4/+3) lies 1.62 eV above the valence-band top and 5.73 eV below the conduction-band bottom. (+3/+1) lies 2.29 eV above the valence-band top and 5.06 eV below the conduction-band bottom. It takes more than one electron at once (negative U), and there the charge +2 lies 0.79 eV higher. (+1/−1) lies 2.80 eV above the valence-band top and 4.55 eV below the conduction-band bottom. It takes more than one electron at once (negative U), and there the charge 0 lies 1.02 eV higher.", "Counting from the valence-band top, the study from r²SCAN's energies, in HSE06's gap of 6.4 eV, has (+3/+1) unsettled at 1.40 eV; (+1/−1) at 1.93 eV. That puts (+1/−1) 4.43 eV below HSE06's conduction-band bottom.", "At a charge of −1, it has 8 O at 2.37 Å and 6 Hf at 2.41 to 2.62 Å. At a charge of +1, it has 3 Hf at 2.10 to 2.28 Å and 4 O at 2.21 to 2.43 Å, and one O atom has moved 1.6 Å away from it, and two O have formed a bond of 1.41 Å. At a charge of +3, it has 2 Hf at 2.02 to 2.05 Å and 1 O at 2.38 Å, and 2 O atoms have moved 1.3 to 1.7 Å away from it, and two O have formed a bond of 1.40 Å. At a charge of +4, with one unpaired electron and 88% of the atoms' spin on two O, it has 2 Hf at 2.02 to 2.06 Å and 1 O at 2.31 Å, and 2 O atoms have moved 1.3 to 1.7 Å away from it, and two O have formed a bond of 1.28 Å.", "The defect's own relaxation in DD-RSH-CAM gained 0.26 eV at +4, 0.10 eV at +3, 0.09 eV at +2, 0.04 eV at +1, 0.09 eV at 0 and 0.02 eV at −1.", "At a charge of +5 the search's last stage found a form 0.8 eV lower in PBEsol. It isn't counted, since it moved atoms too far out for this cell, may have distorted the crystal as a whole, or didn't settle in r²SCAN, so such a state isn't ruled out, and the energy and levels at that charge may be off by as much. The search stops at a charge of −1, though the defect may have room for more electrons. So a level may be missing where the Fermi level is high. Runs beyond it were made, but some didn't settle or moved atoms too far out for this cell.", "These further numbers aren't settled. A state at a charge of +5 isn't counted, since in the hybrid even the atoms far from the defect moved a long way. If it is counted, then by DD-RSH-CAM's own states, at +5, +4, +3, +2, +1, 0 and −1, (+5/+1) lies 2.37 eV above the valence-band top.", "The search can miss holes that are trapped on separate anions, and the hybrid was given a further start for them only where its notes say so, on one choice of atoms. So a state with several holes may lie lower than any here, by some tenths of an eV or more, which would move or add levels on the valence band's side.", "At a charge of +4 or +3, some of the holes are in a bond between the host's own O atoms. In DD-RSH-CAM the lowest such bond that we found in the perfect crystal, calculated likewise, has its own level (+2/0) 2.11 eV above the valence-band top. To move two of the defect's holes into one far away would cost 0.71 eV at +4 (by that bond's energy in the first supercell) and 0.36 eV at +3. The perfect crystal wasn't tried with several such bonds, which may attract each other, so a level at which a second one forms may still be the host's."]}, "run_times": ["HSE06 single point, with a search for lower states, in our DFT code (60 atoms): 285 s on 8 vCPUs (AMD EPYC).", "HSE06 relaxation, with a search for lower states, in our DFT code, 9 runs (60 to 61 atoms): 189 to 1,307 s each on 8 vCPUs (AMD EPYC, Intel Xeon).", "HSE06 band edges of the host in our DFT code (6 atoms): 10 s on 16 vCPUs (AMD EPYC).", "HSE06 relaxation of the host's own cell in our DFT code (6 atoms): 26 s on 8 vCPUs (Intel Xeon).", "HSE06 band edges of the host in our DFT code (6 atoms): 33 s on 8 vCPUs (Intel Xeon).", "DD-RSH-CAM single point, with a search for lower states, in our DFT code (60 atoms): 470 s on 8 vCPUs (AMD EPYC).", "DD-RSH-CAM relaxation, with a search for lower states, in our DFT code, 9 runs (60 to 61 atoms): 292 to 3,575 s each on 8 vCPUs (AMD EPYC, Intel Xeon).", "DD-RSH-CAM band edges of the host in our DFT code (6 atoms): 11 s on 16 vCPUs (AMD EPYC).", "DD-RSH-CAM relaxation of the host's own cell in our DFT code (6 atoms): 35 s on 8 vCPUs (AMD EPYC).", "DD-RSH-CAM band edges of the host in our DFT code (6 atoms): 24 s on 8 vCPUs (AMD EPYC).", "HSE06 single point of a reference in our DFT code (2 atoms): 5 s on 8 vCPUs (AMD EPYC).", "r²SCAN single point, with a search for lower states, in our DFT code, 4 runs (60 to 61 atoms): 51 to 56 s each on 8 vCPUs (Intel Xeon).", "r²SCAN single point of a reference in our DFT code (2 atoms): 5 s on 8 vCPUs (AMD EPYC)."]}